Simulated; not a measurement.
{"formula": "BaCO3", "space_group": "C2/c", "property": "relaxed structure and formation energy", "method": {"name": "r²SCAN", "program": "dft", "known_error": "On oxides and halides in our tests, it missed measured formation enthalpies by 0.07 eV per atom and volumes by 1% on average. Its competing phases and elements may have used any of our builds. Put on one zero, their energies agreed within 0.13 meV per atom in nine of ten, but about one magnetic run in fifty ended in another state."}, "notes": ["A learned potential took the relaxation's first steps, and DFT finished it. No distortion of lower symmetry was looked for, except any that an order of spins or orbitals brings, so the crystal may be unstable against one.", "The hull is built from a list of measured and predicted phases of these elements, in the same method. Most of those were relaxed by a learned potential and then loosely by DFT, which in a few left the potential's cell as it was.", "A label such as Ba1 counts that element's sites, in the structure's order.", "The formation energy is relative to bcc Ba, graphite and O₂ molecules.", "The gap in r²SCAN is typically 20 to 30% too narrow, by our tests."], "structure": {"cell": {"a": 9.045, "b": 10.415, "c": 7.331, "beta": 112.7}, "sites": [["Ba", "4e", 0, 0.1019, 0.25], ["Ba", "4e", 0, 0.644, 0.25], ["C", "8f", 0.2474, 0.3788, 0.2074], ["O", "8f", 0.1159, 0.1246, 0.6453], ["O", "8f", 0.1697, 0.274, 0.1436], ["O", "8f", 0.1925, 0.4862, 0.1197]], "relaxed_in": "r²SCAN", "before_relaxation": {"source": "a calculated one from the Alexandria database", "space_group": "C2/c", "cell": {"a": 9.171, "b": 10.567, "c": 7.415, "beta": 112.64}, "sites": [["Ba", "4e", 0, 0.1021, 0.25], ["Ba", "4e", 0, 0.6444, 0.25], ["C", "8f", 0.2469, 0.3794, 0.2104], ["O", "8f", 0.1158, 0.1247, 0.6445], ["O", "8f", 0.1691, 0.2754, 0.1456], ["O", "8f", 0.1919, 0.4869, 0.1252]]}}, "values": {"formation_energy_eV_per_atom": -2.422, "energy_above_hull_meV_per_atom": 28, "cohesive_energy_eV_per_atom": 6.06, "band_gap_eV": 5.13, "gap_is_direct": false, "least_direct_gap_eV": 5.27, "density_g_per_cm3": 4.11, "volume_Å3_per_atom": 15.93, "magnetic_order": "none", "dimensions_of_bonding": 3, "is_polar": false, "nearest_neighbours_Å": {"C–O": 1.28, "Ba–O": 2.67}, "neighbours": {"Ba1": "8 O at 2.67 to 2.84 Å", "Ba2": "10 O at 2.82 to 3.09 Å", "C": "3 O (1 at 1.28 and 2 at 1.29 Å)", "O1": "1 C at 1.29 Å and 3 Ba (1 at 2.69, 1 at 2.81 and 1 at 2.85 Å)", "O2": "1 C at 1.28 Å and 3 Ba (1 at 2.67, 1 at 2.83 and 1 at 3.09 Å)", "O3": "1 C at 1.29 Å and 3 Ba (1 at 2.82, 1 at 2.84 and 1 at 2.93 Å)"}, "shortest_distances_of_other_pairs_Å": {"Ba–C": 3.19}, "lowest_mixture_of_other_formulas": [{"formula": "Ba2(CO2)(CO3)(C2O4)", "space_group": "P-1", "share_of_atoms": 0.75, "formation_energy_eV_per_atom": -1.961, "structure_is_from": "the Materials Project"}, {"formula": "BaO2", "space_group": "I4/mmm", "share_of_atoms": 0.15, "formation_energy_eV_per_atom": -2.087, "structure_is_from": "the Materials Project"}, {"formula": "BaO", "space_group": "Fm-3m", "share_of_atoms": 0.1, "formation_energy_eV_per_atom": -2.759, "structure_is_from": "the Materials Project"}], "energy_above_that_mixture_meV_per_atom": -362}, "measured": ["Measured on BaCO3 (Pnma): density 4.3 g/cm³ (288 K).", "Measured on BaCO3 (witherite, Pnma): density 4.308 g/cm³ (calculated from unit cell).", "Measured on BaCO3 (witherite, Pnma): density 4.28 g/cm³ (approximate value).", "Measured on BaCO3 (witherite, Pnma): formation enthalpy -1216.3 kJ/mol (298 K).", "Measured on BaCO3 (witherite, Pnma): formation enthalpy -291.3 kcal/mol, or -2.526 eV/atom (single crystal, 298 K).", "Measured on BaCO3 (witherite, Pnma): formation enthalpy -1216.3 kJ/mol, or -2.5212 eV/atom (298 K).", "Measured on BaCO3 (Pnma): volume 15.23 Å³/atom (298 K, diffraction).", "Measured on BaCO3 (Pnma): volume 15.23 Å³/atom (diffraction)."], "notes_on_the_results": {"notes": ["Through its 8 O, Ba1 shares edges with 7 Ba and 2 C, and corners with 2 Ba and 4 C. Through its 10 O, Ba2 shares edges with 9 Ba and 4 C, and corners with 2 Ba and 2 C. Through its 3 O, C shares edges with 3 Ba, and corners with 3 Ba.", "The crystal lies 28 meV per atom above another structure of this formula, a measured one (COD 9013804) in space group Pnma. That structure has a formation energy of −2.450 eV per atom and 15.3 Å³ per atom, and is listed with 20 atoms in its primitive cell. On its own mesh of k-points, that structure's gap is 5.0 eV in r²SCAN.", "No moments survive from a start with parallel spins.", "The band gap is indirect, from the zone-boundary point k = (0, 1, 0) to Γ. The least direct gap lies at Γ. Here k is in the reciprocal axes of the conventional cell."]}, "run_times": {"relaxation_and_ground_state": ["The learned potential PET-MAD, first guess at the structure, which DFT may not use (20 atoms): 10 s on 4 vCPUs (AMD EPYC).", "r²SCAN single point (20 atoms, 36 k-points, spin-polarised): 21 s on 4 vCPUs (Intel Xeon).", "r²SCAN single point (20 atoms, 120 k-points): 5 s on 16 vCPUs (AMD EPYC).", "r²SCAN relaxation (20 atoms, 36 k-points, 6 steps): 7 s on 16 vCPUs (AMD EPYC).", "r²SCAN single point with band energies (20 atoms, 36 k-points, bands at 72 k-points): 7 s on 16 vCPUs (AMD EPYC).", "r²SCAN single point with band energies (20 atoms, 36 k-points, bands at 10 k-points): 14 s on 4 vCPUs (Intel Xeon).", "Together these used 8.1 vCPU-minutes."]}}